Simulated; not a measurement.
{"series": "Ions by the loss of X from VX, in the gas", "what_changes": "the ligand X", "about": "These values are gathered from the members' own records, and the series may have further members that aren't given here. A pair of members is compared in the methods that have both. The methods disagree on it if two put it in opposite orders, each by more than any stated margin, and it's otherwise too close to tell if one is within that margin. Signs are counted likewise. A percentage is null where the mean size is within the margin. Agreement between methods doesn't show that they're right.", "quantities": [{"quantity": "the threshold at 0 K of dissociative attachment, with the electron on what is lost, in eV", "methods_and_checks": ["A threshold is the least energy that an electron has to bring for the parts at rest, with no barrier or resonance calculated, and a negative one means that the step gives out energy. Single points in PySCF, in a triple-zeta basis with diffuse functions (quadruple zeta for CCSD(T)), on ωB97X-D3(BJ) structures, with a shared spin–orbit shift and, unless the value is vertical, zero-point energy. A member may never have been made. Each ion has the lowest form that any start reached. Other isomers weren't searched for, and may lie lower. Thresholds of attachment aren't checked against measurements."], "members": [{"member": "e⁻ + VCp → V + Cp⁻ (X = Cp)", "note": "The methods disagree on the spin of V: the sextet is lower in PBE0-D3(BJ) and r²SCAN-D4, by up to 0.53 eV. The relaxed V is taken as the quartet in every method.", "ωB97M-V": 1.62, "PBE0-D3(BJ)": 2.18, "r²SCAN-D4": 2.32, "B2GP-PLYP-D3(BJ)": 1.66, "CCSD(T)": 1.91}, {"member": "e⁻ + VH → V + H⁻ (X = H)", "note": "The methods disagree on the spin of V: the sextet is lower in PBE0-D3(BJ) and r²SCAN-D4, by up to 0.53 eV. The relaxed V is taken as the quartet in every method.", "ωB97M-V": 1.73, "PBE0-D3(BJ)": 2.25, "r²SCAN-D4": 2.38, "B2GP-PLYP-D3(BJ)": 1.78, "CCSD(T)": 1.63}, {"member": "e⁻ + VMe → V + CH3⁻ (X = Me)", "note": "The methods disagree on the spin of V: the sextet is lower in PBE0-D3(BJ) and r²SCAN-D4, by up to 0.53 eV. The relaxed V is taken as the quartet in every method.", "ωB97M-V": 2.17, "PBE0-D3(BJ)": 2.71, "r²SCAN-D4": 2.86, "B2GP-PLYP-D3(BJ)": 2.14, "CCSD(T)": 2.08}, {"member": "e⁻ + VF → V + F⁻ (X = F)", "note": "The methods disagree on the spin of V: the sextet is lower in PBE0-D3(BJ) and r²SCAN-D4, by up to 0.53 eV. The relaxed V is taken as the quartet in every method.", "ωB97M-V": 2.22, "PBE0-D3(BJ)": 2.7, "r²SCAN-D4": 2.94, "B2GP-PLYP-D3(BJ)": 2.12, "CCSD(T)": 2.22}, {"member": "e⁻ + VCl → V + Cl⁻ (X = Cl)", "note": "The methods disagree on the spin of V: the sextet is lower in PBE0-D3(BJ) and r²SCAN-D4, by up to 0.53 eV. The relaxed V is taken as the quartet in every method.", "ωB97M-V": 0.69, "PBE0-D3(BJ)": 1.16, "r²SCAN-D4": 1.37, "B2GP-PLYP-D3(BJ)": 0.67, "CCSD(T)": 0.62}, {"member": "e⁻ + VBr → V + Br⁻ (X = Br)", "note": "The methods disagree on the spin of V: the sextet is lower in PBE0-D3(BJ) and r²SCAN-D4, by up to 0.53 eV. The relaxed V is taken as the quartet in every method.", "ωB97M-V": 0.36, "PBE0-D3(BJ)": 0.83, "r²SCAN-D4": 1.02, "B2GP-PLYP-D3(BJ)": 0.36, "CCSD(T)": 0.29}, {"member": "e⁻ + VI → V + I⁻ (X = I)", "note": "The methods disagree on the spin of V: the sextet is lower in PBE0-D3(BJ) and r²SCAN-D4, by up to 0.53 eV. The relaxed V is taken as the quartet in every method.", "ωB97M-V": -0.03, "PBE0-D3(BJ)": 0.45, "r²SCAN-D4": 0.6, "B2GP-PLYP-D3(BJ)": 0.0, "CCSD(T)": -0.15}, {"member": "e⁻ + V(NH2) → V + NH2⁻ (X = NH2, amido)", "note": "The methods disagree on the spin of V: the sextet is lower in PBE0-D3(BJ) and r²SCAN-D4, by up to 0.53 eV. The relaxed V is taken as the quartet in every method.", "ωB97M-V": 2.66, "PBE0-D3(BJ)": 3.25, "r²SCAN-D4": 3.42, "B2GP-PLYP-D3(BJ)": 2.59, "CCSD(T)": 2.64}, {"member": "e⁻ + V(NMe2) → V + NMe2⁻ (X = NMe2, dimethylamido)", "note": "The methods disagree on the spin of V: the sextet is lower in PBE0-D3(BJ) and r²SCAN-D4, by up to 0.53 eV. The relaxed V is taken as the quartet in every method.", "ωB97M-V": 2.31, "PBE0-D3(BJ)": 2.9, "r²SCAN-D4": 3.09, "B2GP-PLYP-D3(BJ)": 2.34, "CCSD(T)": 2.47}, {"member": "e⁻ + V(NEtMe) → V + NEtMe⁻ (X = NEtMe, ethylmethylamido)", "note": "The methods disagree on the spin of V: the sextet is lower in PBE0-D3(BJ) and r²SCAN-D4, by up to 0.53 eV. The relaxed V is taken as the quartet in every method.", "ωB97M-V": 2.18, "PBE0-D3(BJ)": 2.78, "r²SCAN-D4": 2.97, "B2GP-PLYP-D3(BJ)": 2.2, "CCSD(T)": 2.35}, {"member": "e⁻ + V(OH) → V + OH⁻ (X = OH, hydroxo)", "note": "The methods disagree on the spin of V: the sextet is lower in PBE0-D3(BJ) and r²SCAN-D4, by up to 0.53 eV. The relaxed V is taken as the quartet in every method.", "ωB97M-V": 2.59, "PBE0-D3(BJ)": 3.14, "r²SCAN-D4": 3.34, "B2GP-PLYP-D3(BJ)": 2.51, "CCSD(T)": 2.58}, {"member": "e⁻ + V(OMe) → V + OCH3⁻ (X = OMe, methoxo)", "note": "The methods disagree on the spin of V: the sextet is lower in PBE0-D3(BJ) and r²SCAN-D4, by up to 0.53 eV. The relaxed V is taken as the quartet in every method.", "ωB97M-V": 2.24, "PBE0-D3(BJ)": 2.75, "r²SCAN-D4": 2.98, "B2GP-PLYP-D3(BJ)": 2.24, "CCSD(T)": 2.34}, {"member": "e⁻ + V(OiPr) → V + OiPr⁻ (X = OiPr, isopropoxo)", "note": "The methods disagree on the spin of V: the sextet is lower in PBE0-D3(BJ) and r²SCAN-D4, by up to 0.53 eV. The relaxed V is taken as the quartet in every method.", "ωB97M-V": 2.05, "PBE0-D3(BJ)": 2.58, "r²SCAN-D4": 2.77, "B2GP-PLYP-D3(BJ)": 2.05, "CCSD(T)": 2.17}, {"member": "e⁻ + V(SH) → V + SH⁻ (X = SH, sulfanyl)", "note": "The methods disagree on the spin of V: the sextet is lower in PBE0-D3(BJ) and r²SCAN-D4, by up to 0.53 eV. The relaxed V is taken as the quartet in every method.", "ωB97M-V": 0.86, "PBE0-D3(BJ)": 1.43, "r²SCAN-D4": 1.61, "B2GP-PLYP-D3(BJ)": 0.8, "CCSD(T)": 0.8}], "agreement": {"margin": 0.05, "all methods": {"on_each_member's_sign": {"agree": 13, "disagree": 1}, "on_each_pair's_order": {"agree": 82, "disagree": 2, "too_close_to_tell": 7}}, "PBE0-D3(BJ) against ωB97M-V": {"on_each_member's_sign": {"agree": 13, "disagree": 0, "too_close_to_tell": 1}, "on_each_pair's_order": {"agree": 85, "disagree": 0, "too_close_to_tell": 6}, "mean_difference": 0.533, "mean_absolute_difference_as_percent_of_the_mean_size": 31.5, "mean_absolute_difference_in_changes_between_members_as_percent_of_their_mean_size": 5.6}, "r²SCAN-D4 against ωB97M-V": {"on_each_member's_sign": {"agree": 13, "disagree": 0, "too_close_to_tell": 1}, "on_each_pair's_order": {"agree": 86, "disagree": 0, "too_close_to_tell": 5}, "mean_difference": 0.716, "mean_absolute_difference_as_percent_of_the_mean_size": 42.3, "mean_absolute_difference_in_changes_between_members_as_percent_of_their_mean_size": 6.0}, "B2GP-PLYP-D3(BJ) against ωB97M-V": {"on_each_member's_sign": {"agree": 13, "disagree": 0, "too_close_to_tell": 1}, "on_each_pair's_order": {"agree": 86, "disagree": 0, "too_close_to_tell": 5}, "mean_difference": -0.0136, "mean_absolute_difference_as_percent_of_the_mean_size": 2.2, "mean_absolute_difference_in_changes_between_members_as_percent_of_their_mean_size": 5.8}, "CCSD(T) against ωB97M-V": {"on_each_member's_sign": {"agree": 13, "disagree": 0, "too_close_to_tell": 1}, "on_each_pair's_order": {"agree": 83, "disagree": 2, "too_close_to_tell": 6}, "mean_difference": 0.0214, "mean_absolute_difference_as_percent_of_the_mean_size": 5.8, "mean_absolute_difference_in_changes_between_members_as_percent_of_their_mean_size": 14.6}}}, {"quantity": "the threshold at 0 K of dissociative ionisation, in eV", "methods_and_checks": ["A threshold is the least energy that an electron has to bring for the parts at rest, with no barrier or resonance calculated, and a negative one means that the step gives out energy. Single points in PySCF, in a triple-zeta basis with diffuse functions (quadruple zeta for CCSD(T)), on ωB97X-D3(BJ) structures, with a shared spin–orbit shift and, unless the value is vertical, zero-point energy. A member may never have been made. Each ion has the lowest form that any start reached. Other isomers weren't searched for, and may lie lower. The check that follows covers only the members that are marked as within it. On 16 measured thresholds of dissociative ionisation (of halomethanes, three hydrides and three carbonyls), ωB97M-V is off by a mean of 0.25 eV (2.1%), which passes the limit of 3% that was set beforehand, as do its trends."], "members": [{"member": "e⁻ + VCp → V⁺ + Cp + 2 e⁻ (X = Cp)", "note": "ωB97M-V is 0.55 eV from CCSD(T) for this value, so the main value is unsure.", "ωB97M-V": 10.03, "PBE0-D3(BJ)": 10.28, "r²SCAN-D4": 10.39, "B2GP-PLYP-D3(BJ)": 10.18, "CCSD(T)": 10.58}, {"member": "e⁻ + VH → V⁺ + H + 2 e⁻ (X = H)", "ωB97M-V": 9.11, "PBE0-D3(BJ)": 9.2, "r²SCAN-D4": 9.44, "B2GP-PLYP-D3(BJ)": 8.96, "CCSD(T)": 9.21}, {"member": "e⁻ + VMe → V⁺ + CH3 + 2 e⁻ (X = Me)", "ωB97M-V": 8.84, "PBE0-D3(BJ)": 9.0, "r²SCAN-D4": 9.11, "B2GP-PLYP-D3(BJ)": 8.77, "CCSD(T)": 9.0}, {"member": "e⁻ + VF → V⁺ + F + 2 e⁻ (X = F)", "ωB97M-V": 12.18, "PBE0-D3(BJ)": 12.29, "r²SCAN-D4": 12.6, "B2GP-PLYP-D3(BJ)": 12.15, "CCSD(T)": 12.43}, {"member": "e⁻ + VCl → V⁺ + Cl + 2 e⁻ (X = Cl)", "ωB97M-V": 10.9, "PBE0-D3(BJ)": 11.04, "r²SCAN-D4": 11.31, "B2GP-PLYP-D3(BJ)": 10.86, "CCSD(T)": 11.0}, {"member": "e⁻ + VBr → V⁺ + Br + 2 e⁻ (X = Br)", "note": "The spin–orbit shift, which is only rough for a transition metal's ions, is 0.15 eV for this value.", "ωB97M-V": 10.22, "PBE0-D3(BJ)": 10.46, "r²SCAN-D4": 10.72, "B2GP-PLYP-D3(BJ)": 10.27, "CCSD(T)": 10.41}, {"member": "e⁻ + VI → V⁺ + I + 2 e⁻ (X = I)", "note": "The spin–orbit shift, which is only rough for a transition metal's ions, is 0.29 eV for this value.", "ωB97M-V": 9.52, "PBE0-D3(BJ)": 9.79, "r²SCAN-D4": 9.99, "B2GP-PLYP-D3(BJ)": 9.59, "CCSD(T)": 9.65}, {"member": "e⁻ + V(NH2) → V⁺ + NH2 + 2 e⁻ (X = NH2, amido)", "ωB97M-V": 9.95, "PBE0-D3(BJ)": 10.15, "r²SCAN-D4": 10.33, "B2GP-PLYP-D3(BJ)": 9.91, "CCSD(T)": 10.22}, {"member": "e⁻ + V(NMe2) → V⁺ + NMe2 + 2 e⁻ (X = NMe2, dimethylamido)", "note": "ωB97M-V is 0.44 eV from CCSD(T) for this value, so the main value is unsure.", "ωB97M-V": 9.41, "PBE0-D3(BJ)": 9.67, "r²SCAN-D4": 9.87, "B2GP-PLYP-D3(BJ)": 9.48, "CCSD(T)": 9.84}, {"member": "e⁻ + V(NEtMe) → V⁺ + NEtMe + 2 e⁻ (X = NEtMe, ethylmethylamido)", "note": "ωB97M-V is 0.47 eV from CCSD(T) for this value, so the main value is unsure.", "ωB97M-V": 9.37, "PBE0-D3(BJ)": 9.64, "r²SCAN-D4": 9.85, "B2GP-PLYP-D3(BJ)": 9.45, "CCSD(T)": 9.84}, {"member": "e⁻ + V(OH) → V⁺ + OH + 2 e⁻ (X = OH, hydroxo)", "ωB97M-V": 10.92, "PBE0-D3(BJ)": 11.08, "r²SCAN-D4": 11.34, "B2GP-PLYP-D3(BJ)": 10.93, "CCSD(T)": 11.22}, {"member": "e⁻ + V(OMe) → V⁺ + OCH3 + 2 e⁻ (X = OMe, methoxo)", "note": "ωB97M-V is 0.41 eV from CCSD(T) for this value, so the main value is unsure.", "ωB97M-V": 10.33, "PBE0-D3(BJ)": 10.5, "r²SCAN-D4": 10.74, "B2GP-PLYP-D3(BJ)": 10.42, "CCSD(T)": 10.74}, {"member": "e⁻ + V(OiPr) → V⁺ + OiPr + 2 e⁻ (X = OiPr, isopropoxo)", "note": "ωB97M-V is 0.45 eV from CCSD(T) for this value, so the main value is unsure.", "ωB97M-V": 10.4, "PBE0-D3(BJ)": 10.57, "r²SCAN-D4": 10.82, "B2GP-PLYP-D3(BJ)": 10.51, "CCSD(T)": 10.85}, {"member": "e⁻ + V(SH) → V⁺ + SH + 2 e⁻ (X = SH, sulfanyl)", "ωB97M-V": 9.75, "PBE0-D3(BJ)": 9.99, "r²SCAN-D4": 10.19, "B2GP-PLYP-D3(BJ)": 9.66, "CCSD(T)": 9.91}], "agreement": {"margin": 0.05, "all methods": {"on_each_member's_sign": {"agree": 14, "disagree": 0}, "on_each_pair's_order": {"agree": 85, "disagree": 3, "too_close_to_tell": 3}}, "PBE0-D3(BJ) against ωB97M-V": {"on_each_member's_sign": {"agree": 14, "disagree": 0}, "on_each_pair's_order": {"agree": 88, "disagree": 0, "too_close_to_tell": 3}, "mean_difference": 0.195, "mean_absolute_difference_as_percent_of_the_mean_size": 1.9, "mean_absolute_difference_in_changes_between_members_as_percent_of_their_mean_size": 7.2}, "r²SCAN-D4 against ωB97M-V": {"on_each_member's_sign": {"agree": 14, "disagree": 0}, "on_each_pair's_order": {"agree": 88, "disagree": 0, "too_close_to_tell": 3}, "mean_difference": 0.412, "mean_absolute_difference_as_percent_of_the_mean_size": 4.1, "mean_absolute_difference_in_changes_between_members_as_percent_of_their_mean_size": 7.1}, "B2GP-PLYP-D3(BJ) against ωB97M-V": {"on_each_member's_sign": {"agree": 14, "disagree": 0}, "on_each_pair's_order": {"agree": 89, "disagree": 0, "too_close_to_tell": 2}, "mean_difference": 0.015, "mean_absolute_difference_as_percent_of_the_mean_size": 0.7, "mean_absolute_difference_in_changes_between_members_as_percent_of_their_mean_size": 10.3}, "CCSD(T) against ωB97M-V": {"on_each_member's_sign": {"agree": 14, "disagree": 0}, "on_each_pair's_order": {"agree": 86, "disagree": 3, "too_close_to_tell": 2}, "mean_difference": 0.284, "mean_absolute_difference_as_percent_of_the_mean_size": 2.8, "mean_absolute_difference_in_changes_between_members_as_percent_of_their_mean_size": 18.2}}}, {"quantity": "the threshold at 0 K of dissociative attachment, with the electron on what remains, in eV", "methods_and_checks": ["A threshold is the least energy that an electron has to bring for the parts at rest, with no barrier or resonance calculated, and a negative one means that the step gives out energy. Single points in PySCF, in a triple-zeta basis with diffuse functions (quadruple zeta for CCSD(T)), on ωB97X-D3(BJ) structures, with a shared spin–orbit shift and, unless the value is vertical, zero-point energy. A member may never have been made. Each ion has the lowest form that any start reached. Other isomers weren't searched for, and may lie lower. Thresholds of attachment aren't checked against measurements."], "members": [{"member": "e⁻ + VCp → V⁻ + Cp (X = Cp)", "note": "ωB97M-V is 0.39 eV from CCSD(T) for this value, so the main value is unsure.", "ωB97M-V": 2.95, "PBE0-D3(BJ)": 3.12, "r²SCAN-D4": 3.1, "B2GP-PLYP-D3(BJ)": 3.17, "CCSD(T)": 3.35}, {"member": "e⁻ + VH → V⁻ + H (X = H)", "ωB97M-V": 2.04, "PBE0-D3(BJ)": 2.04, "r²SCAN-D4": 2.15, "B2GP-PLYP-D3(BJ)": 1.96, "CCSD(T)": 1.98}, {"member": "e⁻ + VMe → V⁻ + CH3 (X = Me)", "ωB97M-V": 1.77, "PBE0-D3(BJ)": 1.84, "r²SCAN-D4": 1.82, "B2GP-PLYP-D3(BJ)": 1.76, "CCSD(T)": 1.76}, {"member": "e⁻ + VF → V⁻ + F (X = F)", "ωB97M-V": 5.1, "PBE0-D3(BJ)": 5.13, "r²SCAN-D4": 5.32, "B2GP-PLYP-D3(BJ)": 5.14, "CCSD(T)": 5.19}, {"member": "e⁻ + VCl → V⁻ + Cl (X = Cl)", "ωB97M-V": 3.82, "PBE0-D3(BJ)": 3.88, "r²SCAN-D4": 4.03, "B2GP-PLYP-D3(BJ)": 3.85, "CCSD(T)": 3.77}, {"member": "e⁻ + VBr → V⁻ + Br (X = Br)", "note": "The spin–orbit shift, which is only rough for a transition metal's ions, is 0.15 eV for this value.", "ωB97M-V": 3.14, "PBE0-D3(BJ)": 3.3, "r²SCAN-D4": 3.44, "B2GP-PLYP-D3(BJ)": 3.26, "CCSD(T)": 3.17}, {"member": "e⁻ + VI → V⁻ + I (X = I)", "note": "The spin–orbit shift, which is only rough for a transition metal's ions, is 0.29 eV for this value.", "ωB97M-V": 2.44, "PBE0-D3(BJ)": 2.62, "r²SCAN-D4": 2.7, "B2GP-PLYP-D3(BJ)": 2.58, "CCSD(T)": 2.42}, {"member": "e⁻ + V(NH2) → V⁻ + NH2 (X = NH2, amido)", "ωB97M-V": 2.87, "PBE0-D3(BJ)": 2.99, "r²SCAN-D4": 3.05, "B2GP-PLYP-D3(BJ)": 2.91, "CCSD(T)": 2.99}, {"member": "e⁻ + V(NMe2) → V⁻ + NMe2 (X = NMe2, dimethylamido)", "ωB97M-V": 2.33, "PBE0-D3(BJ)": 2.51, "r²SCAN-D4": 2.58, "B2GP-PLYP-D3(BJ)": 2.48, "CCSD(T)": 2.61}, {"member": "e⁻ + V(NEtMe) → V⁻ + NEtMe (X = NEtMe, ethylmethylamido)", "ωB97M-V": 2.29, "PBE0-D3(BJ)": 2.48, "r²SCAN-D4": 2.56, "B2GP-PLYP-D3(BJ)": 2.45, "CCSD(T)": 2.61}, {"member": "e⁻ + V(OH) → V⁻ + OH (X = OH, hydroxo)", "ωB97M-V": 3.84, "PBE0-D3(BJ)": 3.92, "r²SCAN-D4": 4.05, "B2GP-PLYP-D3(BJ)": 3.92, "CCSD(T)": 3.99}, {"member": "e⁻ + V(OMe) → V⁻ + OCH3 (X = OMe, methoxo)", "ωB97M-V": 3.25, "PBE0-D3(BJ)": 3.33, "r²SCAN-D4": 3.46, "B2GP-PLYP-D3(BJ)": 3.41, "CCSD(T)": 3.5}, {"member": "e⁻ + V(OiPr) → V⁻ + OiPr (X = OiPr, isopropoxo)", "ωB97M-V": 3.32, "PBE0-D3(BJ)": 3.41, "r²SCAN-D4": 3.53, "B2GP-PLYP-D3(BJ)": 3.5, "CCSD(T)": 3.62}, {"member": "e⁻ + V(SH) → V⁻ + SH (X = SH, sulfanyl)", "ωB97M-V": 2.68, "PBE0-D3(BJ)": 2.83, "r²SCAN-D4": 2.91, "B2GP-PLYP-D3(BJ)": 2.65, "CCSD(T)": 2.67}], "agreement": {"margin": 0.05, "all methods": {"on_each_member's_sign": {"agree": 14, "disagree": 0}, "on_each_pair's_order": {"agree": 84, "disagree": 3, "too_close_to_tell": 4}}, "PBE0-D3(BJ) against ωB97M-V": {"on_each_member's_sign": {"agree": 14, "disagree": 0}, "on_each_pair's_order": {"agree": 88, "disagree": 0, "too_close_to_tell": 3}, "mean_difference": 0.111, "mean_absolute_difference_as_percent_of_the_mean_size": 3.7, "mean_absolute_difference_in_changes_between_members_as_percent_of_their_mean_size": 7.3}, "r²SCAN-D4 against ωB97M-V": {"on_each_member's_sign": {"agree": 14, "disagree": 0}, "on_each_pair's_order": {"agree": 87, "disagree": 0, "too_close_to_tell": 4}, "mean_difference": 0.204, "mean_absolute_difference_as_percent_of_the_mean_size": 6.8, "mean_absolute_difference_in_changes_between_members_as_percent_of_their_mean_size": 7.4}, "B2GP-PLYP-D3(BJ) against ωB97M-V": {"on_each_member's_sign": {"agree": 14, "disagree": 0}, "on_each_pair's_order": {"agree": 89, "disagree": 0, "too_close_to_tell": 2}, "mean_difference": 0.0857, "mean_absolute_difference_as_percent_of_the_mean_size": 3.4, "mean_absolute_difference_in_changes_between_members_as_percent_of_their_mean_size": 10.7}, "CCSD(T) against ωB97M-V": {"on_each_member's_sign": {"agree": 14, "disagree": 0}, "on_each_pair's_order": {"agree": 86, "disagree": 3, "too_close_to_tell": 2}, "mean_difference": 0.128, "mean_absolute_difference_as_percent_of_the_mean_size": 5.0, "mean_absolute_difference_in_changes_between_members_as_percent_of_their_mean_size": 18.6}}}]}